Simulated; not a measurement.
{"formula": "VMn3Pd12", "space_group": "P4/mmm", "property": "magnetocrystalline anisotropy and orbital moments", "method": {"name": "r²SCAN with spin–orbit coupling, in the projected form, by second variation, summed by tetrahedra", "program": "dft", "known_error": "On 20 ferromagnetic metals in our tests, given their measured structures and orders, it had the measured easy direction for 16 and the anisotropy constant within a factor of two for 10, but another order can reverse its sign. r²SCAN has no unique form for spins that can tilt. On 60 random magnets with small cells, in the DFT code but with smearing, older PAW data and coarser k-meshes, the spin–orbit part in its multicollinear form, which we trust less, differed from the projected form's by a median of 21%, and had the other sign for 6. In the projected form, second variation came within 10% of self-consistent runs for 56 of the 58 of those that had both."}, "notes": ["The anisotropy field is 2K/M, the magnetic hardness is √(K/μ₀M²), and the bound on the energy product is for a coercivity as large as that field.", "The anisotropy is for 0 K, and includes the dipolar energy. We haven't tested the orbital moments against measurements.", "The remaining notes are on the crystal's structure and ground state.", "r²SCAN can give a metal moments that are too large, or that the real one lacks, and can choose the wrong order."], "values": {"anisotropy_constant_MJ_per_m3": 0.39, "anisotropy_energy_meV_per_magnetic_atom": 0.14, "easy_axis": "c", "direction_is_clear_of_the_k_point_error": true, "anisotropy_field_T": 1.5, "magnetic_hardness_parameter": 1.07, "bound_on_the_energy_product_kJ_per_m3": 86, "spin_magnetisation_T": 0.66, "orbital_moments_μB": {"spins along c": {"V": 0.013, "Mn1": 0.012, "Mn2": 0.013, "Pd1": 0.031, "Pd2": 0.024, "Pd3": 0.013, "Pd4": 0.023, "Pd5": 0.019}, "spins along a": {"V": 0.007, "Mn1": 0.012, "Mn2": 0.013, "Pd1": 0.026, "Pd2": 0.028, "Pd3": 0.013, "Pd4": 0.017, "Pd5": 0.018}}}, "structure": {"cell": {"a": 3.883, "c": 15.654}, "sites": [["V", "1a", 0, 0, 0], ["Mn", "1b", 0, 0, 0.5], ["Mn", "2g", 0, 0, 0.251], ["Pd", "1c", 0.5, 0.5, 0], ["Pd", "1d", 0.5, 0.5, 0.5], ["Pd", "2h", 0.5, 0.5, 0.248], ["Pd", "4i", 0, 0.5, 0.1214], ["Pd", "4i", 0, 0.5, 0.3746]], "relaxed_in": "r²SCAN", "starting_structure": "a calculated one from the Alexandria database"}, "ground_state": {"method": "r²SCAN", "program": "dft", "energy_above_hull_meV_per_atom": 5, "magnetic_order": "ferrimagnetic"}, "notes_on_the_results": {"notes": ["In the calculated order, spins are parallel out to 3.90 Å, and opposed in all of the Mn2–V pairs at 3.93 Å and in none of the Mn1–Mn1 pairs at 5.49 Å. An element's sites are numbered as they come in the structure. The real crystal's pattern can be another.", "Spin–orbit coupling is added to the collinear state by second variation. In r²SCAN the spin moments within atomic spheres are V −1.56, Mn1 4.15, Mn2 4.20, Pd1 0.14, Pd2 0.30, Pd3 0.20, Pd4 0.16, Pd5 0.25 μB. The magnetic atoms are taken to be those of V, Mn1 and Mn2.", "The easy axis is c. Spins at right angles to it, along a, cost 0.144 meV per magnetic atom more, so K = 0.392 MJ/m³, to within about 0.046 from the k-points and how they are summed.", "In meV per magnetic atom, the energy along a less that along c is made of +0.194 from spin–orbit coupling in second variation with smearing, −0.004 from removing the smearing and −0.045 from the dipolar fields between the atoms (without a sample's shape). Half the change in each element's spin–orbit energy is V −0.023, Mn +0.006, Pd +0.215. That splits what two elements cause together equally between them, and would add up to the first part if second order were exact.", "Orbital moments are means over a site's atoms, projected on orthogonalised (Löwdin) atomic orbitals, in second variation, and positive where parallel to the atom's spin.", "The dipolar part is summed over the spin density of the run without spin–orbit coupling. It leaves out each atom's field on itself, taking an atom to be all the points that lie nearest to it.", "In its projected form, r²SCAN sees the spin density only along the direction that is being tested, so a tilt of the spins away from that direction has no exchange field.", "The finest k-mesh has 1,600 points. The directions' energies are summed on it by tetrahedra, which have no smearing but converge more slowly with the k-mesh. The density, the spin and orbital moments and the elements' shares have a Gaussian smearing of 0.1 eV. The PAW data and the cutoff, of 528 eV, are the defaults of the DFT code."]}, "run_times": {"this_property": ["r²SCAN single point (16 atoms, 200 k-points, spin-polarised): 45 s on 8 vCPUs (Intel Xeon).", "NumPy and SciPy, dipolar sum over the spin density: 13 s on 8 vCPUs (Intel Xeon).", "r²SCAN single point with force-theorem magnetic anisotropy, continued from the converged state (16 atoms, 200 k-points, 1,600-point k-mesh for the non-self-consistent bands, spin-polarised): 8.6 min on 8 vCPUs (Intel Xeon).", "Together these used 77 vCPU-minutes."]}}